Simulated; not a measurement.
{"formula": "HfPd3", "space_group": "P6_3/mmc", "property": "relaxed structure and ground state", "method": {"name": "LDA", "program": "dft", "in_general": "The crystal is relaxed with density functional theory in a plane-wave PAW code, using LDA, the local density approximation, with spin. DFT starts from a learned potential's guess (PET-MAD or PET-OMat) where that lies near the starting structure, and from the starting structure too where the guess goes far. A few collinear magnetic orders are tried wherever a moment survives, and the relaxation keeps the starting symmetry unless such an order lowers it. All this is at 0 K, for perfectly ordered crystals, without zero-point energy, spin–orbit coupling, a Hubbard U or long-range dispersion forces.", "caveats": ["Its PAW files were made for PBE, and in tests two programs' LDA formation energies typically differed by 0.01 eV per atom, and by 0.02 in oxides."]}, "values": {"volume_Å3_per_atom": 15.07, "density_g_per_cm3": 13.71, "formation_energy_eV_per_atom": -0.924, "band_gap_eV": 0.0, "magnetic_order": "none"}, "structure": {"cell": {"a": 5.537, "c": 9.083}, "sites": [["Hf", "2a", 0, 0, 0], ["Hf", "2c", "1/3", "2/3", 0.25], ["Pd", "6g", 0.5, 0, 0], ["Pd", "6h", 0.8306, 0.6612, 0.25]], "relaxed_in": "LDA", "starting_structure": "a measured one from the Crystallography Open Database", "before_relaxation": {"space_group": "P6_3/mmc", "cell": {"a": 5.595, "c": 9.192}, "sites": [["Hf", "2a", 0, 0, 0], ["Hf", "2c", "1/3", "2/3", 0.25], ["Pd", "6g", 0.5, 0, 0], ["Pd", "6h", 0.833, 0.666, 0.25]]}}, "measured": ["Measured at an unlisted temperature: a = 5.595 Å and c = 9.192 Å (Transactions of the Metallurgical Society of AIME 215, 976, 1959; COD 1523506). The relaxed volume is 3.2% smaller. In the measured cell, the relaxed fractional coordinates put every atom within 0.03 Å of its measured place."], "notes_on_the_results": {"notes": ["Relaxed HfPd₃: space group P6_3/mmc, 16 atoms in the primitive cell, 15.07 Å³ per atom, 13.71 g/cm³", "Neighbours: Hf1 has 12 Pd (6 at 2.77 and 6 at 2.79 Å) [cuboctahedron]. Hf2 has 12 Pd (6 at 2.77 and 6 at 2.78 Å) [anticuboctahedron]. Pd1 has 8 Pd at 2.77 Å and 4 Hf (2 at 2.77 and 2 at 2.78 Å) [cuboctahedron]. Pd2 has 8 Pd (2 at 2.72, 4 at 2.77 and 2 at 2.81 Å) and 4 Hf (2 at 2.77 and 2 at 2.79 Å) [anticuboctahedron]. The shortest Hf–Hf distance is 3.92 Å.", "Formation energy: −0.924 eV per atom, from hcp Hf (space group P6_3/mmc) and fcc Pd (space group Fm-3m).", "Magnetism: no moments. No lower state came from starting with parallel spins.", "Band gap (LDA): none, so it is a metal. Its electrons could fill whole bands, but these overlap the next by at least 1.05 eV. The density of states at the Fermi level, averaged over about 0.1 eV, is 0.16 per eV per atom."]}, "run_times": {"this_calculation": ["LDA single point, 5 runs (16 atoms): from 14 s (48 k-points, spin-polarised) to 37 s (486 k-points) on 4 vCPUs (Intel Xeon), summing to 1.9 min.", "LDA relaxation (16 atoms, 196 k-points, 4 steps): 29 s on 4 vCPUs (Intel Xeon).", "LDA single point with band energies (16 atoms, 245 k-points, bands at 95 k-points): 9 s on 16 vCPUs (AMD EPYC).", "Together these used 12 vCPU-minutes."]}}